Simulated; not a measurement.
{"formula": "C", "space_group": "Fd-3m", "property": "point defect", "of": {"defect": "Na on C's site"}, "method": {"name": "r²SCAN supercell at one k-point, searched from several starting structures in PBEsol, corrected for its size, and set against HSE06's band edges, with the energies of the states that are stable or nearly so from a larger supercell of 280 atoms", "program": "VASP 6.6.1, with our DFT code for the band edges and the permittivity, and pydefect 0.10.1 for the correction", "known_error": "This sort of defect wasn't checked systematically, but donors' levels deeper than 0.1 eV were 0.4 eV from measured ones on average, and anion vacancies' 0.6 eV; formation energies were 0.5 eV off for Schottky and Frenkel pairs, nearly all in halides, and a like calculation of neutral oxygen vacancies was 0.8 eV off; those tests had no larger supercell."}, "notes": ["The remaining notes are on the crystal's structure and ground state.", "A real form can lie above another if it is made at high pressure or temperature. DFT can also misrank two forms, as r²SCAN puts rutile above anatase, and hcp Co above bcc.", "The gap in r²SCAN is typically 20 to 30% too narrow, by our tests."], "caution": "Some of these results are doubtful; see the notes after them.", "structure": {"origin_choice": 2, "cell": {"a": 3.56}, "sites": [["C", "8a", 0.125, 0.125, 0.125]], "relaxed_in": "r²SCAN", "starting_structure": "a measured one from the Crystallography Open Database"}, "values": {"host_band_gap_eV": 5.3, "stable_charges": [2, 1, 0, -1, -2, -3], "transition_levels": [{"charges": "+2/+1", "above_valence_band_eV": 0.11, "below_conduction_band_eV": 5.19}, {"charges": "+1/0", "above_valence_band_eV": 1.6, "below_conduction_band_eV": 3.7}, {"charges": "0/-1", "above_valence_band_eV": 3.4, "below_conduction_band_eV": 1.9}, {"charges": "-1/-2", "above_valence_band_eV": 4.2, "below_conduction_band_eV": 1.1}, {"charges": "-2/-3", "above_valence_band_eV": 4.91, "below_conduction_band_eV": 0.39}], "formation_energy_with_fermi_level_at_valence_band_top_eV": {"+3": 12.29, "+2": 11.32, "+1": 11.43, "0": 13.04, "-1": 16.44, "-2": 20.64, "-3": 25.55}, "formation_energy_with_fermi_level_in_mid_gap_eV": 13.04, "growth_for_these_energies": {"favours_the_defect": "most", "chemical_potentials_from_elements_at_0_K_eV": {"Na": -0.09, "C": 0.0}, "in_equilibrium_with": ["the phases into which the crystal would decompose, in its place", "elemental C", "solid NaC₆₄ from the Materials Project"]}, "unpaired_electrons": {"+2": 1, "+1": 2, "0": 3, "-1": 2, "-2": 1, "-3": 0}, "capture_of_a_carrier": {"charge_before": -1, "captures": "hole", "zero_phonon_line_eV": 3.4, "relaxation_energy_eV": 0.13, "mean_phonon_energy_meV": 112, "huang_rhys_factor": 1.2, "classical_barrier_to_nonradiative_capture_eV": 19.87, "emission_peak_if_radiative_eV": 3.27, "emission_width_at_300_K_eV": 0.29}}, "ground_state": {"method": "r²SCAN", "program": "our DFT code", "energy_above_hull_meV_per_atom": 113, "magnetic_order": "none"}, "notes_on_the_results": {"notes": ["Charges from +3 to −3 were calculated, in a supercell of 128 atoms whose images lie 10.1 Å apart. There, at one mean-value k-point, away from Γ, VASP relaxed 21 defect structures with PBEsol, and then, with r²SCAN, the best at each charge that the defect held. A relaxation stops, often at its first step in the second functional, once it is predicted to gain under 4 meV more in the first or 8 meV in the second, and that gain is counted. One that runs out of steps may have up to 50 meV left. The size correction (after Kumagai and Oba) uses a static permittivity of 5.8.", "Aligned by the mean electrostatic potential, HSE06's valence-band top lies 0.60 eV below r²SCAN's, and its conduction-band bottom 0.38 eV above r²SCAN's, whose gap is 4.32 eV with the supercell's settings. Unless it is said below, a deep level stays put while those edges move, so its depth changes by that edge's shift.", "With r²SCAN, VASP also relaxed the states that are stable or nearly so in a larger supercell, of 280 atoms whose images lie 12.8 Å apart, and corrected them likewise. That changed their energies by +0.01 eV at +2, −0.36 eV at +1, −0.21 eV at 0, −0.07 eV at −1, −0.35 eV at −2 and −0.79 eV at −3. The results include those changes, while the structures, the relaxation that follows a capture and any other state's energy are the first cell's. Counting from the valence-band top, the first cell alone gave (+2/+1) at 0.48 eV; (+1/0) at 1.46 eV; (0/−1) at 3.26 eV; (−1/−2) at 4.48 eV. A still larger cell might move (+2/+1), (+1/0), (0/−1), (−1/−2), (−2/−3) and the formation energy by up to as much again, either way.", "At a charge of −3, it has 4 C at 1.87 Å, where C had 4 C at 1.54 Å. At a charge of −2, with one unpaired electron and 59% of the atoms' spin on two C, it has 4 C at 1.85 to 1.91 Å, where C had 4 C at 1.54 Å. At a charge of −1, with two unpaired electrons and 45% of the atoms' spin on two C, it has 4 C at 1.85 to 1.90 Å, where C had 4 C at 1.54 Å. At a charge of 0, with three unpaired electrons and 60% of the atoms' spin on four C, it has 4 C at 1.88 Å, where C had 4 C at 1.54 Å. At a charge of +1, with two unpaired electrons and 54% of the atoms' spin on two C, it has 4 C at 1.90 Å, where C had 4 C at 1.54 Å.", "These energies put the crystal 113 meV per atom above its competing phases of other formulas, so it is taken as level with them, which narrows the chemical potentials' range or fixes them.", "At a charge of −1 the defect can capture a hole from the valence-band top, which frees 3.40 eV. The atoms then move, by 0.8 amu^½ Å in mass-weighted distance, and give 0.13 eV to phonons, so the emission peaks at 3.27 eV. By the forces that set off that motion, the phonons' mean energy is 112 meV, and so the Huang–Rhys factor is 1.2. That makes the band 0.29 eV wide at half its height in the cold, and 0.29 eV at 300 K. The two states' parabolas cross 19.9 eV up, which is the classical barrier to capture without light. Any error in HSE06's gap passes into these energies. Stiff modes rule the phonons' mean energy, so the Huang–Rhys factor is a lower bound. In our tests in GaN, this method's emission peaks were 0.15 to 0.9 eV too low.", "That near the valence-band top, and at so high a charge, (+2/+1) may not lie in the gap at all, given the error of the correction for the cell's size.", "No growth is in equilibrium with so unstable a crystal. Its own atoms' chemical potentials are on average 0.11 eV higher than those that are used, and one element's may be many times that, which would shift the formation energies, but not the levels. The supercell's shape and volume were held, and the strain around this Na reaches its images, so the formation energies may be too high or too low.", "At a charge of +3, where it isn't stable, the last carriers may be the band's own, which only so small a cell holds near the defect. The size correction reaches 3.4 eV in the first supercell, so the energy at a charge of +3, −2 and −3 is less sure. The level (+2/+1) lies inside r²SCAN's own valence band, and would leave the gap if it moved with that edge to HSE06's. Its structure at a charge of +2 isn't described here, and may differ by bonds that are broken or made. Each charge's spin was chosen at a k-point that splits degenerate levels, and in PBEsol unless another came close there, so a higher one may be the true one. Only the nearest neighbours are listed, so longer bonds may be left out. HSE06 often makes so wide a gap too narrow, by a few tenths of an eV or, in the widest, by over 2 eV, so levels may lie further from one edge or both than is given, and one just inside the true gap may be missed. The edges' error also passes into the formation energies of charged states, and of those with a shallow or localised carrier.", "The functionals r²SCAN, HSE06 and DD-RSH-CAM agree that this defect can turn positive (a donor level) or negative (an acceptor level), but not on its charges: in r²SCAN it is stable at a charge of +2, +1, 0, −1, −2 and −3; in HSE06 and DD-RSH-CAM at +1, 0, −1, −2 and −3. A level counts here however deep it is, and needn't dope the crystal. Of the levels that can be compared, (+1/0) differs most: r²SCAN, HSE06 and DD-RSH-CAM put it 30%, 33% and 35% of the way up their gaps, and differ by 5% of the gap. These results aren't independent: each hybrid starts from r²SCAN's structures and spins and tries no other charge, and r²SCAN takes HSE06's band edges.", "Across a series of dopants on C's site in this crystal, r²SCAN, HSE06 and DD-RSH-CAM agree on the trend of the levels that all three give as values. Among 16 dopants, 226 pairs of those levels have the same charges and lie at least 5% of the gap apart in some functional, and all three put 226 of these pairs in the same order. That leaves out any level that one of them doesn't settle, on which they may agree less. On whether a dopant can turn positive, negative, both or neither anywhere in the gap, they agree for 14 of the 15 whose stable charges all three give.", "The remaining notes are on the crystal's structure and ground state.", "Another structure of this formula, a measured one (COD 1200018) in space group R-3m, whose strongest bonds, judged by their lengths, form layers, lies 113 meV per atom below the crystal."]}, "run_times": {"this_property": ["Our DFT code, r²SCAN single point (2 atoms, 9×9×9 k-mesh): 3 s on 4 vCPUs (AMD EPYC).", "Our DFT code, HSE06 single point with band energies (2 atoms, 432 k-points, bands at 2 k-points): 3 s on 16 vCPUs (Intel Xeon).", "Our DFT code, r²SCAN single point with band energies (2 atoms, 12×12×12 k-mesh, bands at 4 k-points): 2 s on 4 vCPUs (AMD EPYC).", "Our DFT code, r²SCAN DFPT Γ-point phonons, permittivity and Born charges with their ground state (2 atoms, 9×9×9 k-mesh, further k-points of its own for the field's response): 4 s on 4 vCPUs (AMD EPYC).", "pydefect, finite-size charge corrections, 30 runs: 1 to 4 s each on 4 vCPUs (AMD EPYC), summing to 74 s.", "Its runs, timed or not, include those on the perfect crystal, and any on an element, but not those behind its hull of competing phases."]}}